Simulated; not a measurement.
{"formula": "InGeSbO6", "space_group": "P4_2nm", "property": "phonon spectrum", "method": {"name": "harmonic phonons by finite displacements in r²SCAN", "program": "The DFT code for the forces and phonopy 4.13 for the interpolation, with our own scripts for the force constants and sums", "known_error": "In our tests of r²SCAN on insulators without moments, the highest optical frequency at Γ, without any longitudinal shift, was typically 1.3% from the measured one (91 crystals) and the entropy at 298 K 1.2% (62), with nine in ten within about 6 and 4%, but one soft polar mode was 30% too low."}, "notes": ["The force constants are from frozen waves at 6 distinct wavevectors, on a superlattice that is at least 9 Å across.", "The LO–TO splitting is from Born charges and ε∞ found by perturbation theory with r²SCAN.", "On a superlattice under 10 Å across the displacements may be off by 5% or more, since it has few of the long waves on which they rest.", "The sums over the modes are given whether or not the crystal survives to each temperature, and leave out anharmonicity and thermal expansion.", "An instability between the calculated wavevectors could be missed, as could a weak one to a uniform strain.", "The Debye temperature is that of a Debye spectrum with the same mean frequency, and can lie far from the usual one, which rests on the sound waves.", "The dispersion's lines are in the reciprocal axes of the conventional cell, and run from Γ up to the wave that doubles the primitive cell. A point with * is interpolated, which is least sure for the lowest branches, and can make a real mode imaginary. At ζ = 0 the longitudinal modes have their shift for that direction. On a superlattice under 10 Å across, a low mode with * can be off by half or more, as one was in our test of HfVGe.", "The values leave out spin–orbit coupling.", "The remaining notes are on the crystal's structure and ground state.", "The gap of an oxide of Zn, Cd, In or tetravalent Sn in r²SCAN is often half the real one."], "structure": {"cell": {"a": 4.662, "c": 9.251}, "sites": [["In", "2a", 0, 0, 0], ["Ge", "2a", 0, 0, 0.332], ["Sb", "2a", 0, 0, 0.667], ["O", "4c", 0.1801, 0.1801, 0.4937], ["O", "4c", 0.1976, 0.1976, 0.1817], ["O", "4c", 0.2089, 0.2089, 0.8224]], "relaxed_in": "r²SCAN", "starting_structure": "a calculated one from the Alexandria database"}, "values": {"has_imaginary_modes": false, "highest_frequency_cm-1": 808, "optical_frequencies_at_gamma_cm-1": [99, 99, 113, 132, 132, 157, 184, 186, 186, 239, 251, 254, 254, 266, 267, 267, 273, 273, 285, 285, 285, 302, 321, 321, 334, 401, 414, 454, 454, 454, 528, 528, 538, 538, 557, 573, 575, 580, 593, 593, 596, 596, 616, 616, 628, 653, 668, 745, 754, 790, 802], "frequencies_at_zone_boundary_cm-1": {"Z": [60, 60, 70, 70, 134, 134, 143, 143, 144, 144, 188, 188, 212, 212, 243, 243, 269, 269, 276, 276, 286, 286, 292, 292, 308, 308, 332, 332, 409, 409, 476, 476, 498, 498, 551, 551, 565, 565, 577, 577, 588, 588, 602, 602, 615, 615, 635, 635, 685, 685, 750, 750, 797, 797], "A": [85, 85, 100, 100, 137, 137, 174, 181, 206, 206, 207, 213, 224, 224, 226, 229, 242, 242, 272, 272, 280, 285, 300, 302, 344, 344, 347, 347, 368, 368, 484, 487, 487, 505, 512, 512, 514, 529, 546, 549, 564, 564, 584, 584, 602, 602, 624, 624, 723, 729, 750, 754, 800, 801], "M": [86, 86, 95, 95, 128, 128, 153, 153, 196, 196, 212, 212, 227, 227, 251, 251, 267, 267, 282, 282, 282, 282, 301, 301, 325, 325, 331, 331, 387, 387, 460, 460, 490, 490, 528, 528, 539, 539, 545, 545, 552, 552, 588, 588, 598, 598, 625, 625, 727, 727, 751, 751, 801, 801], "X": [114, 114, 126, 126, 153, 153, 166, 166, 171, 171, 184, 184, 214, 214, 231, 231, 252, 252, 275, 275, 292, 292, 298, 298, 332, 332, 353, 353, 386, 386, 436, 436, 483, 483, 510, 510, 522, 522, 542, 542, 545, 545, 602, 602, 643, 643, 660, 660, 721, 721, 756, 756, 804, 804], "R": [123, 123, 141, 141, 149, 149, 165, 165, 167, 167, 194, 194, 223, 223, 233, 233, 243, 243, 263, 263, 273, 273, 288, 288, 347, 347, 363, 363, 374, 374, 459, 459, 489, 489, 500, 500, 513, 513, 533, 533, 554, 554, 614, 614, 639, 639, 656, 656, 724, 724, 758, 758, 801, 801]}, "dispersion_cm-1": {"(ζ, 0, 0)": {"ζ = 0": [0, 0, 0, 99, 99, 113, 132, 132, 157, 184, 186, 192, 239, 251, 254, 255, 266, 267, 273, 273, 281, 285, 285, 302, 315, 321, 334, 389, 401, 414, 454, 454, 454, 528, 528, 538, 541, 557, 573, 575, 580, 593, 594, 596, 600, 616, 628, 653, 668, 745, 754, 762, 790, 802], "ζ = 1/4*": [65, 90, 105, 111, 117, 136, 143, 149, 151, 177, 180, 193, 218, 233, 244, 259, 261, 266, 267, 280, 292, 297, 299, 305, 307, 313, 337, 385, 386, 404, 438, 447, 485, 505, 507, 527, 535, 543, 548, 550, 554, 558, 596, 608, 626, 636, 645, 678, 685, 742, 744, 762, 798, 803], "ζ = 1/2": [114, 114, 126, 126, 153, 153, 166, 166, 171, 171, 184, 184, 214, 214, 231, 231, 252, 252, 275, 275, 292, 292, 298, 298, 332, 332, 353, 353, 386, 386, 436, 436, 483, 483, 510, 510, 522, 522, 542, 542, 545, 545, 602, 602, 643, 643, 660, 660, 721, 721, 756, 756, 804, 804]}, "(ζ, ζ, 0)": {"ζ = 0": [0, 0, 0, 99, 99, 113, 132, 132, 157, 184, 186, 192, 239, 251, 254, 255, 266, 267, 273, 273, 281, 285, 285, 302, 315, 321, 334, 389, 401, 414, 454, 454, 454, 528, 528, 538, 541, 557, 573, 575, 580, 593, 594, 596, 600, 616, 628, 653, 668, 745, 754, 762, 790, 802], "ζ = 1/4*": [65, 89, 92, 128, 137, 144, 154, 167, 178, 180, 192, 194, 200, 222, 230, 257, 266, 267, 278, 282, 288, 289, 293, 308, 316, 319, 338, 372, 380, 399, 433, 457, 483, 487, 504, 531, 534, 535, 542, 546, 568, 580, 590, 596, 615, 621, 633, 665, 708, 734, 747, 759, 798, 808], "ζ = 1/2": [86, 86, 95, 95, 128, 128, 153, 153, 196, 196, 212, 212, 227, 227, 251, 251, 267, 267, 282, 282, 282, 282, 301, 301, 325, 325, 331, 331, 387, 387, 460, 460, 490, 490, 528, 528, 539, 539, 545, 545, 552, 552, 588, 588, 598, 598, 625, 625, 727, 727, 751, 751, 801, 801]}, "(0, 0, ζ)": {"ζ = 0": [0, 0, 0, 99, 99, 113, 132, 132, 157, 184, 186, 186, 239, 251, 254, 254, 267, 267, 267, 273, 273, 285, 285, 285, 302, 321, 321, 335, 401, 414, 454, 454, 528, 528, 538, 538, 557, 571, 573, 580, 593, 593, 596, 596, 616, 616, 628, 653, 668, 693, 745, 756, 791, 802], "ζ = 1/4*": [34, 34, 74, 89, 89, 122, 133, 133, 169, 170, 187, 187, 213, 248, 248, 249, 253, 269, 269, 281, 281, 286, 286, 295, 311, 316, 316, 337, 403, 413, 463, 463, 514, 514, 547, 547, 560, 569, 575, 579, 590, 590, 600, 600, 616, 616, 630, 645, 676, 691, 746, 754, 793, 800], "ζ = 1/2": [60, 60, 70, 70, 134, 134, 143, 143, 144, 144, 188, 188, 212, 212, 243, 243, 269, 269, 276, 276, 286, 286, 292, 292, 308, 308, 332, 332, 409, 409, 476, 476, 498, 498, 551, 551, 565, 565, 577, 577, 588, 588, 602, 602, 615, 615, 635, 635, 685, 685, 750, 750, 797, 797]}}, "density_of_states": {"bin_width_cm-1": 50, "percent_of_modes": [0, 3, 8, 10, 8, 13, 7, 5, 2, 6, 11, 6, 8, 2, 4, 4, 3]}, "mean_frequency_cm-1": 398, "mean_frequency_by_element_cm-1": {"In": 188, "Ge": 267, "Sb": 241, "O": 481}, "debye_temperature_of_the_mean_frequency_K": 764, "widest_gap_cm-1": 27, "branch_groups": [{"branches": 30, "range_cm-1": [0, 414], "kinetic_energy_percent": {"O": 44, "In": 19, "Ge": 19, "Sb": 18}}, {"branches": 22, "range_cm-1": [433, 763], "kinetic_energy_percent": {"O": 95}}, {"branches": 2, "range_cm-1": [790, 808], "kinetic_energy_percent": {"O": 98}}], "zero_point_energy_meV_per_atom": 74.1, "vibrational_free_energy_meV_per_atom": {"50 K": 74, "100 K": 73, "200 K": 66, "298 K": 52, "600 K": -25, "1000 K": -182}, "vibrational_entropy_J_per_K_mol_atoms": {"50 K": 0.7, "100 K": 3.4, "200 K": 10.4, "298 K": 16.8, "600 K": 31.3, "1000 K": 43.3}, "isochoric_heat_capacity_J_per_K_mol_atoms": {"50 K": 1.9, "100 K": 6.5, "200 K": 13.8, "298 K": 18.1, "600 K": 22.8, "1000 K": 24.1}, "isochoric_specific_heat_at_298_K_J_per_g_K": 0.402, "mean_on_site_force_constant_N_per_m": {"In": 320, "Ge": 363, "Sb": 556, "O": 252}, "rms_displacement_along_one_axis_at_298_K_Å": {"In": 0.06, "Ge": 0.055, "Sb": 0.05, "O": 0.072}, "rms_displacement_along_one_axis_at_0_K_Å": {"In": 0.031, "Ge": 0.033, "Sb": 0.028, "O": 0.053}, "rms_displacement_by_axis_at_298_K_Å": {"In": {"c": 0.05, "perpendicular to c": 0.064}, "Ge": {"c": 0.049, "perpendicular to c": 0.057}, "Sb": {"c": 0.045, "perpendicular to c": 0.052}, "O": {"c": 0.062, "perpendicular to c": 0.077}}}, "ground_state": {"method": "r²SCAN", "program": "dft", "energy_above_hull_meV_per_atom": 46, "magnetic_order": "none"}, "notes_on_the_results": {"notes": ["The optical frequencies at Γ are without the shift of the longitudinal modes, which takes none above the highest.", "The zone's boundary is listed only where a wave doubles the cell. The softest mode there has 40% of its kinetic energy on In, 27% on Sb, 19% on O and 15% on Ge, and moves the atoms mostly perpendicular to c. In moves furthest."]}, "run_times": {"this_property": ["r²SCAN single point (18 atoms, 128 k-points): 17 s on 4 vCPUs (Intel Xeon).", "r²SCAN single point, 73 runs: from 10 s (18 atoms, 128 k-points) to 32 s (36 atoms, 64 k-points) on 16 vCPUs (AMD EPYC), summing to 25 min.", "r²SCAN DFPT permittivity and Born charges with their ground state (18 atoms, 64 k-points, further k-points of its own for the field's response): 31 s on 16 vCPUs (AMD EPYC).", "phonopy, phonon spectrum and thermal properties from given force constants (18 atoms): 4 s on 4 vCPUs (Intel Xeon).", "phonopy, phonon density of states from given force constants (18 atoms): 2 s on 4 vCPUs (Intel Xeon).", "phonopy, phonon dispersion from given force constants (18 atoms): 1 s on 4 vCPUs (Intel Xeon).", "Together these used 6.8 vCPU-hours."]}}